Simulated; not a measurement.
{"film": "Rh", "face": "Rh(111)", "precursor": "Rh(EtCp)(chd)", "co_reactants": ["CH3CH2OH"], "abbreviations": {"EtCpH": "1-ethylcyclopentadiene, C7H10", "EtCp": "ethylcyclopentadienyl, C7H9", "chd": "1,3-cyclohexadiene, C6H8", "C6H6": "benzene, C6H6"}, "about": "A calculated cycle of thermal atomic layer deposition (ALD), in growth on one face of the film itself, so it says nothing of nucleation on another material. Its values are calculated, and use a measurement only where they say so. The precursor and the process may never have been tried, and volatility wasn't calculated. * marks an adsorbed species, (g) a gas and (s) a solid. Formulas show which atoms are joined, and no multiple bonds.", "caveat": "In rev-vdW-DF2's tests of this slab with Cl, CO and an adatom, a finer k-mesh than the energies' moved an energy of adsorption by up to 0.01 eV (0.6%), a wider cell (where the site was the same) by 0.04 eV (2.1%), and more held layers by 0.06 eV (3.0%), where the percentages are of those energies' mean size. The clean slab has no moment in rev-vdW-DF2, but r²SCAN+rVV10 has a magnetic state that is 3 meV an atom lower, which isn't used.", "series": ["Thermal ALD on Rh(111) with CH3CH2OH, in which the metal's precursor changes", "Thermal ALD on Rh(111) from Rh(EtCp)(chd), in which the co-reactant changes", "Thermal ALD from Rh(EtCp)(chd) and CH3CH2OH, in which the film or its face changes"], "conditions": "Rh(EtCp)(chd) at 10 Pa for 2 s, then CH3CH2OH at 100 Pa for 10 s, each followed by 5 s in vacuum.", "method": {"slab": "The slab was cut from the crystal at rev-vdW-DF2's lattice (a = 3.811 Å), and is 6.6 Å thick, with its lowest 50% of atoms held.", "dft": "Plane-wave PAW DFT in our DFT code. Each adsorbed fragment and each step was calculated alone on a slab about 11 to 14 Å wide. Learned potentials proposed poses and paths, and rev-vdW-DF2 gave the structures and the adsorbates' harmonic vibrations. r²SCAN+rVV10, optB88-vdW and RPBE are single points on those. optB88-vdW is close kin to rev-vdW-DF2, so their agreement shows little. RPBE has no dispersion, and can leave a molecule unbound on those structures, which acts as a false barrier to its landing, so its kinetics means little for bulky precursors.", "network": "The steps were listed by rule: the loss of each ligand, the scissions of small fragments, chosen transfers of H and of ligands, and the ways to volatile products. A step outside that list may be faster. A metal complex or silane that any of our cycles doses is taken only in the pose in which it lands, even where a step makes it on the face. Some have a form that is lower by 0.2 to about 2 eV, so such a step can be far too slow. A larger ligand breaks down only by the one or two routes that a rough search with the learned potential PET-MAD found easiest, and takes H in one order. That choice matters: for one Ru precursor, adding other cycles' carbon fragments cut the growth 7 to 600 times, and the precursor's own deposition thousands of times.", "rates": "Harmonic transition-state theory, on the adsorbates' own modes less a saddle's lowest, with those under 50 cm⁻¹ raised to that, and ideal gases with their full entropy. There's no tunnelling, and equivalent paths count once. Diffusion and a molecule's landing in its adsorbed state are assumed to have no barrier. An atom joins or leaves a solid, with no barrier, as a bare adatom. On a flat face a lone one usually lies well above the solid, so the last ligand may leave more easily at a real step or island. A metal atom can also do so with one of the face's O, as at a kink, and in a further run with one halogen. Either can give etching, which may or may not be real. Where DFT's layers of a compound film's own elements, or of Al or Zn, gather into islands, atoms also pass straight between those and the solids, which can speed etching as well as growth, though a step's values are a lone adatom's. Other atoms first have to leave theirs.", "simulation": "Our own mean-field rate equations, with 15 sites a nm² and nothing fitted to measurements, ran from the clean face for up to 100 cycles. Residues can go on building up for thousands, so even a growth that isn't marked as still changing may later fall, or stop. By-products never return, one with a metal, Si or B but no C or H leaves no faster than its vapour pressure in that functional allows (where it isn't also a reactant, and the calculated solids and 100 Pa of O2 can make it up; RPBE's is often many powers of ten above the others', and can give false etching), and the face keeps its structure. In a cycle, residues stay on top and block the face, and a solid that their chemical potentials favour is only noted. The precursor was also run by itself, on the steps that all its cycles on this face share, and once more with its metal's carbides, nitrides, oxides and phosphides free to grow and one atomic layer of the film within reach. Any carbon of its own can also become graphite, with no barrier, in a third such run, and in no other. In those three its own O, and its N except on a nitride, are crowded as its other fragments are. No other solid has a surface of its own, so the model can miss the growth of an oxide that ends a real window. The cycles ended sooner only where they repeated exactly, or were very slow to integrate. Any others are marked as still changing if their deposit varied by over 5% plus 0.005 atoms a nm² in the last 30, unless they swing. A swing's mean can depend on the time steps. Bare foreign adatoms that are under 1e-20 a site name no solid, unless the face also holds islands of them, or bare carbon chains.", "crowding": "A fragment's binding weakens as in DFT's layers of it, or of one with the same two or more atoms other than H, and steeply beyond the densest, which a small cell can make too sharp for a large ligand. Any other, and NH3, is raised by the layer's spreading pressure times its van der Waals footprint, and if it's volatile by at most its binding. Any attraction in DFT's layers is left out, unless single atoms gather into islands. A gas with a calculated vapour pressure counts as volatile above 1e-4 Pa, a sharp switch that can itself start or stop the growth. Only this cycle's own layers lend their curves, so another cycle on this face may crowd the same fragment differently. A molecule that may lie on top of the layer takes almost no room, so one that evaporates slowly can pile up past a layer. A metal complex's saddle is raised as its reactants are, and any other by the mean of its two sides. There are no hydrogen bonds between unlike species, so NH3 and H2O are hindered too much. In 5678 of our rev-vdW-DF2 calculations of a fragment or a saddle in a layer of another, made after this rule was chosen, the mean rise was 0.52 eV, and 0.80 eV by this rule, whose mean error was 0.50 eV (77% of the rises' mean size). 40% of those layers were of O, CO, Cl or F, and 75% on pure metals. A full layer can jam, since a step's products need their whole size in it, which can give a false lack of growth. Growth can be very sensitive to those sizes: making one residue 7% smaller cut one cycle's a hundredfold, and giving fragments that differ only in H their own sizes, in place of one, moved some onsets by over 200 K, in several functionals alike. The model also assumes that H crowds only H, that bare metal atoms crowd only each other, that a co-reactant's own O, N, halogen, Si, B, Al or Zn species crowd only each other (but for O beside a halide or oxide precursor), and that all the rest crowd each other. In DFT's layers those groups do crowd each other. The assumption stands in for a real layer's defects and for reactions on top of it, so the groups' amounts can add up to more than a real face holds. One further run has a single group. Where a layer was calculated in two cells, and its lone fragment binds more strongly in the wider one than in the narrower, that gain is left out, as is any smaller repulsion."}, "checks_against_measurements": ["This model missed our pass mark against published processes (70% of each outcome right, and temperatures within 50 K, better than guessing their median and 75% in order). So did an earlier version, whose cases guided its changes. It ran at its own doses, on flat faces, and is fitted to no case, but wasn't built blind to any. Growth counted, self-limited or not, at any temperature that the paper tried, unless one foreign solid stayed favoured. The figures are rev-vdW-DF2's. Its new cases are too few for a pass. Of 6 processes that grew the metal, it grew it in 3, but all of those are just old cases with one more dose. In 6 that grew an oxide or a nitride, it grew no metal, but nothing else either. For 7 precursors, its temperatures of decomposition were a mean 219 K from the published ones (42% of the absolute temperature; +162 K with its sign), or 120 K (23%; +40 K) if their carbon can become graphite, against 85 K for guessing their median. Many of the published ones are only upper bounds, and one is disputed. On the old cases, which are no test of the changes, it grew the metal in 19 of the 24 that did (RPBE in 4, and rev-vdW-DF2 in 2 if every adsorbate crowds every other), and wrongly in 3 of the 11 that didn't. It was off by 78 K (16%; +58 K) in 18 lowest reported temperatures of growth, against 47 K for guessing, and by 267 K (50%; +255 K) in 8 of decomposition, or 126 K (24%; +37 K) with graphite, against 86 K. Temperatures outside 50 to 650 °C count as those ends, and without graphite 9 of the 15 precursors didn't decompose below 650 °C. Most of the processes that grew the metal burn the ligands of Ru, Rh or Ir, and none confirms the model's growth from a chloride, or of a silicide or an aluminide.", "Against the tabulated enthalpies of 26 whole reactions of 12 precursors (halides, carbonyls and RuO₄), for each molecule of precursor, the mean absolute error was 1.57 eV (47% of the mean size) in rev-vdW-DF2, 1.59 (47%) in r²SCAN+rVV10, 1.94 (57%) in optB88-vdW and 1.76 (52%) in RPBE. Every one was too far uphill in every method, so the methods' spread doesn't show this error. VASP repeated three of them in all but RPBE, and was a further 0.05 to 0.36 eV uphill (2% to 13% of the error). In rev-vdW-DF2, 93 differences between them of over 0.3 eV (5.1 on average) were 15% off, and 95% had the right sign. So rev-vdW-DF2 missed our pass mark (0.5 eV and 15%). For 3 that burn two precursors' ligands, the mean absolute error was 5.53 eV (8.9% of the mean size) in rev-vdW-DF2, 4.46 (7.1%) in r²SCAN+rVV10, 5.67 (9.1%) in optB88-vdW and 4.88 (7.8%) in RPBE. So rev-vdW-DF2 missed our pass mark (the same).", "Against 15 barriers of small molecules on Ru, Rh, Ir and NiAl, derived from measurements (three are those of functionals that match molecular beams, one of them RPBE), the mean absolute error was 0.41 eV (46% of the mean size) in rev-vdW-DF2, 0.50 (55%) in r²SCAN+rVV10, 0.35 (39%) in optB88-vdW and 0.16 (18%) in RPBE. On average rev-vdW-DF2 put the 7 from the gas 0.56 eV (77%) too low, the 5 splittings on the surface 0.29 eV (31%) too low and the 3 recombinations 0.28 eV (22%) too high. In rev-vdW-DF2, 29 differences between them of over 0.2 eV (0.87 on average) were 58% off, and 86% had the right sign. So rev-vdW-DF2 missed our pass mark (0.2 eV and 25%, with differences under 50% off and 85% right in sign). RPBE met it. Trends between faces are barely tested. No measured case had a halogen, a precursor or a large ligand, or was on Mo or a silicide.", "Against 9 binding energies of H, O and small molecules on Ru, Rh and Ir, derived from measurements, the mean absolute error was 0.33 eV (29% of the mean size) in rev-vdW-DF2, 0.49 (43%) in r²SCAN+rVV10, 0.33 (29%) in optB88-vdW and 0.29 (25%) in RPBE. In rev-vdW-DF2, all of them were too strong. RPBE's error is mostly that of NH₃ and two alkanes, which it binds too weakly or not at all. In rev-vdW-DF2, 7 differences between them of over 0.2 eV (0.61 on average) were 25% off, and 100% had the right sign. So rev-vdW-DF2 missed our pass mark (0.2 eV and 25%, with differences under 50% off and 85% right in sign). Trends between faces are barely tested. No measured case had a halogen, a precursor or a large ligand, or was on Mo or a compound."], "this_network": {"fragments": 101, "steps": {"with a saddle": 135, "with no saddle on their lowest proposed path": 1, "with an estimated top": 2}, "layers": 12}, "how_steps_are_given": "Each functional's list is the reaction energy and the barrier (electronic, in eV), and log10 of the rate constant per second at 200, 300 and 400 °C. All are for the bare face, and count from reactants that lie apart, so crowding changes them. A rate is the constant times each reactant's coverage, and a landing's is for one site at its dose's pressure. The bonds and the prefactor are rev-vdW-DF2's, and the prefactor goes with the electronic barrier at 300 °C. The lists of fastest steps rank only scissions, chosen transfers and desorption, and not additions or most other reverse steps, which may be faster.", "cycle": {"simulation": "rev-vdW-DF2's at 400 °C", "outcome": "no growth of Rh, with solid C favoured", "route": "A closed route for one unit of film, which doesn't run at any useful rate. It's pieced together from the commonest steps in any of that simulation's cycles, with a preference for taking up a co-reactant and for ordinary by-products.", "net": {"reaction": "Rh(EtCp)(chd)(g) + 9/4 CH3CH2OH(g) → Rh(s) + 9/4 CH2CO(g) + 13/2 C2H4(g)", "electronic energy, and free energy at 200, 300 and 400 °C with each gas at 1 bar, in eV": {"rev-vdW-DF2": [6.53, 1.33, 0.38, -0.56], "r²SCAN+rVV10": [7.11, 1.91, 0.96, 0.03], "optB88-vdW": [6.13, 0.92, -0.02, -0.96], "RPBE": [4.86, -0.35, -1.29, -2.23]}, "agreement": "The functionals disagree on the sign at 300 °C, where they differ by up to 2.25 eV, or 340% of its mean size.", "by_other_methods": {"about": "Enthalpy at 298 K, partly from measurement. The gases and the solid's free atoms are in each method, in Gaussians, with rev-vdW-DF2's vibrations. The atoms condense by their elements' measured enthalpies of sublimation (CRC Handbook, 2000), and a compound forms from its elements in rev-vdW-DF2. It has no spin–orbit coupling, whose lowering of a heavy atom would put deposition further downhill. No rate or simulation uses it. Against the tabulated enthalpies of 12 reductions of gaseous halides and oxides by H₂, the mean absolute error was 0.46 eV (20% of the mean size) in ωB97M-V, 0.55 (23%) in ωB97M(2) and 0.35 (15%) in CCSD(T). So ωB97M-V missed our pass mark (0.5 eV and 15%). On the 26 reactions by which the slabs' methods were checked, the mean absolute error was 0.72 eV (21% of the mean size) in ωB97M-V, 0.85 (25%) in ωB97M(2) and 0.32 (9.4%) in CCSD(T). On the 3 that burn ligands, the mean absolute error was 1.68 eV (2.7% of the mean size) in ωB97M-V, 1.68 (2.7%) in ωB97M(2) and 0.32 (2.1%) in CCSD(T) (on the 1 that gave a value). No scored case had Rh or Ir.", "enthalpy_at_25_°C_eV": {"CCSD(T)": 6.08, "ωB97M-V": 5.56, "ωB97M(2)": 6.48}}}, "doses": [{"dose": "Rh(EtCp)(chd)", "sum": "Rh(EtCp)(chd)(g) + 9 H* → Rh(s) + 13/2 C2H4(g)", "steps": [{"step": "Rh(EtCp)(chd)(g) → Rh(EtCp)(chd)*", "rev-vdW-DF2": [-1.5, 0.0, 3.7, 3.6, 3.6], "r²SCAN+rVV10": [-1.91, 0.0, 3.7, 3.6, 3.6], "optB88-vdW": [-1.52, 0.0, 3.7, 3.6, 3.6], "RPBE": [0.54, 0.54, -6.9, -5.8, -5.0]}, {"step": "Rh(EtCp)(chd)* → Rh(cyclo[C(CHCH3)CHCHCHCH])(chd)* + H*", "rev-vdW-DF2": [-2.14, 0.36, 10.4, 10.8, 11.2], "r²SCAN+rVV10": [-2.43, 0.32, 10.8, 11.2, 11.5], "optB88-vdW": [-2.07, 0.45, 9.4, 10.1, 10.5], "RPBE": [-0.86, 0.55, 8.3, 9.1, 9.7], "bonds_at_the_saddle": "C–H 1.43 Å", "log10_prefactor": 14.0}, {"step": "Rh(cyclo[C(CHCH3)CHCHCHCH])(chd)* → Rh(chd)* + cyclo[C(CHCH3)CHCHCHCH]*", "rev-vdW-DF2": [-0.38, 6.9, 8.1, 8.9], "r²SCAN+rVV10": [-0.34, 0.6, 6.9, 8.1, 8.9], "optB88-vdW": [-0.37, 0.62, 6.8, 8.0, 8.8], "RPBE": [-1.04, 0.57, 7.3, 8.4, 9.1], "bonds_at_the_saddle": "Rh–C 3.06 Å", "log10_prefactor": 13.4}, {"step": "Rh(chd)* → Rh(cyclo[CH2CHCHCHCHCH])* + H*", "rev-vdW-DF2": [-0.45, 0.58, 6.8, 7.7, 8.3], "r²SCAN+rVV10": [-0.64, 0.51, 7.5, 8.3, 8.8], "optB88-vdW": [-0.33, 0.63, 6.2, 7.2, 7.9], "RPBE": [0.3, 1.04, 1.8, 3.5, 4.8], "bonds_at_the_saddle": "C–H 1.18 Å", "log10_prefactor": 12.7}, {"step": "Rh(cyclo[CH2CHCHCHCHCH])* → Rh* + cyclo[CH2CHCHCHCHCH]*", "note": "Its top is the highest of several saddles.", "rev-vdW-DF2": [-0.04, 0.8, 4.4, 5.8, 6.9], "r²SCAN+rVV10": [-0.05, 0.88, 3.5, 5.1, 6.2], "optB88-vdW": [-0.01, 0.79, 4.4, 5.9, 6.9], "RPBE": [0.1, 0.73, 5.1, 6.4, 7.3], "bonds_at_the_saddle": "Rh–C 2.10 Å", "log10_prefactor": 12.8}, {"step": "cyclo[C(CHCH3)CHCHCHCH]* → cyclo[C(CHCH2)CHCHCHCH]* + H*", "rev-vdW-DF2": [-0.15, 0.6, 7.4, 8.3, 9.0], "r²SCAN+rVV10": [-0.24, 0.57, 7.7, 8.6, 9.2], "optB88-vdW": [-0.04, 0.71, 6.2, 7.4, 8.2], "RPBE": [0.04, 0.75, 5.9, 7.1, 7.9], "bonds_at_the_saddle": "C–H 1.34 Å", "log10_prefactor": 13.6}, {"step": "cyclo[C(CHCH2)CHCHCHCH]* → cyclo[C(CHCH)CHCHCHCH]* + H*", "rev-vdW-DF2": [0.0, 0.54, 8.7, 9.5, 10.0], "r²SCAN+rVV10": [-0.07, 0.51, 9.0, 9.7, 10.2], "optB88-vdW": [0.11, 0.64, 7.6, 8.5, 9.2], "RPBE": [0.12, 0.66, 7.4, 8.4, 9.1], "bonds_at_the_saddle": "C–H 1.61 Å", "log10_prefactor": 14.2}, {"step": "cyclo[C(CHCH)CHCHCHCH]* → cyclo[C(CHC)CHCHCHCH]* + H*", "rev-vdW-DF2": [0.0, 0.55, 8.5, 9.3, 9.9], "r²SCAN+rVV10": [-0.05, 0.56, 8.4, 9.3, 9.9], "optB88-vdW": [0.05, 0.62, 7.8, 8.8, 9.4], "RPBE": [0.02, 0.59, 8.0, 9.0, 9.6], "bonds_at_the_saddle": "C–H 1.59 Å", "log10_prefactor": 14.2}, {"step": "cyclo[C(CHC)CHCHCHCH]* → CHCHCHCHCCHC*", "rev-vdW-DF2": [0.27, 1.13, 1.5, 3.5, 4.9], "r²SCAN+rVV10": [0.23, 1.18, 0.9, 3.1, 4.5], "optB88-vdW": [0.34, 1.2, 0.8, 2.9, 4.4], "RPBE": [0.34, 1.2, 0.7, 2.9, 4.4], "bonds_at_the_saddle": "C–C 1.96 Å", "log10_prefactor": 13.5}, {"step": "cyclo[CH2CHCHCHCHCH]* → C6H6* + H*", "rev-vdW-DF2": [-0.6, 0.34, 10.4, 10.8, 11.2], "r²SCAN+rVV10": [-0.66, 0.33, 10.4, 10.9, 11.2], "optB88-vdW": [-0.53, 0.43, 9.5, 10.1, 10.5], "RPBE": [-0.47, 0.44, 9.3, 10.0, 10.4], "bonds_at_the_saddle": "C–H 1.51 Å", "log10_prefactor": 13.8}, {"step": "C6H6* → cyclo[CCHCHCHCHCH]* + H*", "rev-vdW-DF2": [0.63, 1.13, 3.0, 4.9, 6.2], "r²SCAN+rVV10": [0.56, 1.11, 3.2, 5.1, 6.4], "optB88-vdW": [0.72, 1.22, 2.1, 4.1, 5.5], "RPBE": [0.7, 1.21, 2.2, 4.2, 5.6], "bonds_at_the_saddle": "C–H 1.72 Å", "log10_prefactor": 14.8}, {"step": "CHCHCHCHCCHC* → CHCHCCHC* + C2H2*", "rev-vdW-DF2": [0.34, 1.16, 1.3, 3.4, 4.8], "r²SCAN+rVV10": [0.24, 1.17, 1.2, 3.3, 4.8], "optB88-vdW": [0.34, 1.23, 0.5, 2.8, 4.3], "RPBE": [0.26, 1.23, 0.6, 2.8, 4.3], "bonds_at_the_saddle": "C–C 1.99 Å", "log10_prefactor": 13.6}, {"step": "cyclo[CCHCHCHCHCH]* → cyclo[CCCHCHCHCH]* + H*", "rev-vdW-DF2": [0.38, 1.03, 4.0, 5.8, 7.1], "r²SCAN+rVV10": [0.47, 1.14, 2.8, 4.8, 6.2], "optB88-vdW": [0.28, 0.94, 5.0, 6.6, 7.8], "RPBE": [-0.12, 0.56, 9.0, 9.9, 10.6], "bonds_at_the_saddle": "C–H 1.47 Å", "log10_prefactor": 14.8}, {"step": "cyclo[CCCHCHCHCH]* → CCHCHCHCHC*", "rev-vdW-DF2": [-0.56, 0.77, 5.6, 6.9, 7.9], "r²SCAN+rVV10": [-0.77, 0.78, 5.4, 6.8, 7.8], "optB88-vdW": [-0.36, 0.84, 4.8, 6.3, 7.3], "RPBE": [-0.05, 0.8, 5.2, 6.6, 7.6], "bonds_at_the_saddle": "C–C 1.95 Å", "log10_prefactor": 13.7}, {"step": "CCHCHCHCHC* → CCHCHCCHC* + H*", "rev-vdW-DF2": [0.15, 0.88, 6.1, 7.5, 8.4], "r²SCAN+rVV10": [0.08, 0.96, 5.3, 6.8, 7.8], "optB88-vdW": [0.28, 0.93, 5.6, 7.1, 8.1], "RPBE": [0.29, 0.82, 6.7, 8.0, 8.9], "bonds_at_the_saddle": "C–H 1.54 Å", "log10_prefactor": 15.2}, {"step": "CCHCHCCHC* → CCHCHC* + CHC*", "rev-vdW-DF2": [0.28, 1.46, -1.2, 1.5, 3.3], "r²SCAN+rVV10": [0.19, 1.47, -1.3, 1.4, 3.2], "optB88-vdW": [0.33, 1.51, -1.7, 1.0, 2.9], "RPBE": [0.28, 1.5, -1.6, 1.1, 3.0], "bonds_at_the_saddle": "C–C 1.95 Å", "log10_prefactor": 14.3}, {"step": "CHCHCCHC* → CCHCCHC* + H*", "rev-vdW-DF2": [0.3, 0.76, 6.4, 7.7, 8.5], "r²SCAN+rVV10": [0.26, 0.78, 6.3, 7.5, 8.4], "optB88-vdW": [0.38, 0.86, 5.4, 6.8, 7.8], "RPBE": [0.35, 0.84, 5.6, 7.0, 7.9], "bonds_at_the_saddle": "C–H 1.63 Å", "log10_prefactor": 14.4}, {"step": "CCHCCHC* → CHCCHC* + C*", "rev-vdW-DF2": [-0.06, 1.15, 1.4, 3.5, 5.0], "r²SCAN+rVV10": [-0.2, 1.18, 1.1, 3.2, 4.7], "optB88-vdW": [0.0, 1.19, 1.0, 3.2, 4.7], "RPBE": [0.02, 1.21, 0.7, 2.9, 4.5], "bonds_at_the_saddle": "C–C 2.06 Å", "log10_prefactor": 13.6}, {"step": "CCHCHC* → CHCHC* + C*", "rev-vdW-DF2": [0.54, 1.53, -2.7, 0.0, 2.0], "r²SCAN+rVV10": [0.39, 1.54, -2.8, 0.0, 1.9], "optB88-vdW": [0.56, 1.56, -3.1, -0.3, 1.7], "RPBE": [0.59, 1.58, -3.3, -0.4, 1.6], "bonds_at_the_saddle": "C–C 2.08 Å", "log10_prefactor": 13.5}, {"step": "CHCCHC* → CCHC* + CH*", "rev-vdW-DF2": [0.07, 1.31, -0.7, 1.7, 3.3], "r²SCAN+rVV10": [0.02, 1.33, -0.9, 1.5, 3.2], "optB88-vdW": [0.11, 1.32, -0.7, 1.6, 3.3], "RPBE": [0.08, 1.28, -0.3, 2.0, 3.6], "bonds_at_the_saddle": "C–C 2.36 Å", "log10_prefactor": 13.2}, {"step": "CHCHC* → CCHC* + H*", "rev-vdW-DF2": [0.23, 0.75, 6.4, 7.6, 8.4], "r²SCAN+rVV10": [0.19, 0.75, 6.4, 7.6, 8.4], "optB88-vdW": [0.32, 0.84, 5.5, 6.8, 7.8], "RPBE": [0.29, 0.81, 5.8, 7.1, 8.0], "bonds_at_the_saddle": "C–H 1.63 Å", "log10_prefactor": 14.2}, {"step": "CCHC* → CHC* + C*", "times": "2", "rev-vdW-DF2": [-0.02, 1.13, 2.1, 4.2, 5.6], "r²SCAN+rVV10": [-0.18, 1.13, 2.2, 4.2, 5.6], "optB88-vdW": [0.04, 1.13, 2.2, 4.2, 5.6], "RPBE": [0.07, 1.18, 1.6, 3.7, 5.2], "bonds_at_the_saddle": "C–C 2.15 Å", "log10_prefactor": 14.1}, {"step": "C* + H* → CH*", "times": "3/2", "rev-vdW-DF2": [-0.28, 0.74, 5.5, 6.9, 7.8], "r²SCAN+rVV10": [-0.17, 0.82, 4.7, 6.2, 7.3], "optB88-vdW": [-0.35, 0.74, 5.5, 6.9, 7.9], "RPBE": [-0.37, 0.73, 5.6, 7.0, 8.0], "bonds_at_the_saddle": "C–H 1.61 Å", "log10_prefactor": 13.4}, {"step": "CH* + C* → CHC*", "times": "5/2", "rev-vdW-DF2": [0.45, 1.33, -1.1, 1.3, 3.1], "r²SCAN+rVV10": [0.57, 1.42, -2.1, 0.5, 2.4], "optB88-vdW": [0.45, 1.31, -1.0, 1.5, 3.2], "RPBE": [0.42, 1.3, -0.8, 1.6, 3.3], "bonds_at_the_saddle": "C–C 2.29 Å", "log10_prefactor": 13.0}, {"step": "CHC* + H* → C2H2*", "times": "11/2", "rev-vdW-DF2": [-0.27, 0.7, 6.0, 7.3, 8.3], "r²SCAN+rVV10": [-0.17, 0.75, 5.4, 6.8, 7.8], "optB88-vdW": [-0.4, 0.7, 6.0, 7.3, 8.3], "RPBE": [-0.39, 0.7, 6.0, 7.3, 8.2], "bonds_at_the_saddle": "C–H 1.61 Å", "log10_prefactor": 13.5}, {"step": "C2H2* + H* → CH2CH*", "times": "13/2", "rev-vdW-DF2": [0.42, 0.63, 6.1, 7.3, 8.2], "r²SCAN+rVV10": [0.46, 0.67, 5.7, 7.0, 7.9], "optB88-vdW": [0.37, 0.64, 6.0, 7.3, 8.1], "RPBE": [0.35, 0.62, 6.2, 7.4, 8.3], "bonds_at_the_saddle": "C–H 1.50 Å", "log10_prefactor": 12.9}, {"step": "CH2CH* + H* → C2H4*", "times": "13/2", "rev-vdW-DF2": [0.07, 0.52, 7.1, 8.2, 8.9], "r²SCAN+rVV10": [0.17, 0.62, 6.1, 7.3, 8.2], "optB88-vdW": [-0.08, 0.48, 7.6, 8.6, 9.3], "RPBE": [-0.13, 0.49, 7.5, 8.5, 9.2], "bonds_at_the_saddle": "C–H 1.61 Å", "log10_prefactor": 12.8}, {"step": "C2H4* → C2H4(g)", "times": "13/2", "rev-vdW-DF2": [1.26, 1.26, 3.3, 5.4, 6.9], "r²SCAN+rVV10": [1.49, 1.49, 0.7, 3.3, 5.1], "optB88-vdW": [1.23, 1.23, 3.6, 5.7, 7.2], "RPBE": [0.51, 0.51, 11.2, 12.0, 12.5], "log10_prefactor": 16.5}, {"step": "Rh* → Rh(s)", "reaction_energy_eV": {"rev-vdW-DF2": -1.55, "r²SCAN+rVV10": -1.62, "optB88-vdW": -1.47, "RPBE": -1.36}}]}, {"dose": "CH3CH2OH", "sum": "9/4 CH3CH2OH(g) → 9/4 CH2CO(g) + 9 H*", "steps": [{"step": "CH3CH2OH(g) → CH3CH2OH*", "times": "9/4", "rev-vdW-DF2": [-0.75, 0.0, 5.1, 5.0, 5.0], "r²SCAN+rVV10": [-0.95, 0.0, 5.1, 5.0, 5.0], "optB88-vdW": [-0.81, 0.0, 5.1, 5.0, 5.0], "RPBE": [0.05, 0.05, 0.6, 0.9, 1.2]}, {"step": "CH3CH2OH* → CH3CHOH* + H*", "times": "9/4", "rev-vdW-DF2": [-0.14, 0.68, 7.4, 8.4, 9.1], "r²SCAN+rVV10": [-0.23, 0.71, 7.0, 8.1, 8.8], "optB88-vdW": [-0.05, 0.77, 6.4, 7.6, 8.4], "RPBE": [0.11, 0.73, 6.8, 7.9, 8.7], "bonds_at_the_saddle": "C–H 1.54 Å", "log10_prefactor": 14.3}, {"step": "CH3CHOH* → CH3COH* + H*", "times": "9/4", "rev-vdW-DF2": [-0.32, 0.36, 10.2, 10.6, 11.0], "r²SCAN+rVV10": [-0.33, 0.31, 10.7, 11.1, 11.3], "optB88-vdW": [-0.25, 0.47, 9.0, 9.7, 10.2], "RPBE": [-0.41, 0.5, 8.7, 9.5, 10.0], "bonds_at_the_saddle": "C–H 1.49 Å", "log10_prefactor": 13.9}, {"step": "CH3COH* → CH3CO* + H*", "times": "9/4", "rev-vdW-DF2": [-0.59, 0.46, 10.0, 10.5, 10.9], "r²SCAN+rVV10": [-0.71, 0.5, 9.6, 10.2, 10.7], "optB88-vdW": [-0.57, 0.49, 9.7, 10.3, 10.7], "RPBE": [-0.47, 0.53, 9.3, 9.9, 10.5], "bonds_at_the_saddle": "O–H 1.40 Å", "log10_prefactor": 14.6}, {"step": "CH3CO* → CH2CO* + H*", "times": "9/4", "rev-vdW-DF2": [0.13, 0.73, 5.7, 6.8, 7.6], "r²SCAN+rVV10": [0.04, 0.68, 6.3, 7.3, 8.0], "optB88-vdW": [0.26, 0.86, 4.3, 5.6, 6.6], "RPBE": [0.43, 1.0, 2.9, 4.5, 5.6], "bonds_at_the_saddle": "C–H 1.52 Å", "log10_prefactor": 13.2}, {"step": "CH2CO* → CH2CO(g)", "times": "9/4", "rev-vdW-DF2": [1.78, 1.78, -0.5, 2.7, 4.9], "r²SCAN+rVV10": [2.08, 2.08, -3.7, 0.0, 2.6], "optB88-vdW": [1.71, 1.71, 0.2, 3.3, 5.4], "RPBE": [0.81, 0.81, 9.8, 11.2, 12.1], "log10_prefactor": 18.3}]}]}, "competing_reactions": {"fastest_steps_of_each_reactant_and_ligand": {"Rh(EtCp)(chd)*": [{"step": "Rh(EtCp)(chd)* → Rh(cyclo[C(CHCH3)CHCHCHCH])(chd)* + H*", "values": "as above"}, {"step": "Rh(EtCp)(chd)* → Rh(chd)* + (EtCp)*", "note": "Its top isn't a converged saddle, but is held where a learned potential's was.", "rev-vdW-DF2": [-2.06, 0.37, 9.2, 9.7, 10.2], "r²SCAN+rVV10": [-2.21, 0.36, 9.2, 9.8, 10.2], "optB88-vdW": [-2.06, 0.36, 9.2, 9.8, 10.2], "RPBE": [-1.63, 0.64, 6.2, 7.3, 8.1], "log10_prefactor": 13.0}, {"step": "Rh(EtCp)(chd)* → Rh(cyclo[CH2CHCHCHCHCH])(EtCp)* + H*", "rev-vdW-DF2": [-2.26, 0.77, 6.1, 7.3, 8.2], "r²SCAN+rVV10": [-2.59, 0.81, 5.6, 6.9, 7.8], "optB88-vdW": [-2.11, 0.76, 6.1, 7.3, 8.2], "RPBE": [-0.92, 7.7, 8.7, 9.3], "bonds_at_the_saddle": "C–H 1.48 Å", "log10_prefactor": 14.0}, {"step": "Rh(EtCp)(chd)* → Rh(EtCp)(chd)(g)", "rev-vdW-DF2": [1.5, 1.5, 1.8, 4.5, 6.4], "r²SCAN+rVV10": [1.91, 1.91, -2.6, 0.9, 3.3], "optB88-vdW": [1.52, 1.52, 1.6, 4.4, 6.3], "RPBE": [-0.54, 0.0, 13.0, 13.1, 13.1], "log10_prefactor": 17.7}], "CH3CH2OH*": [{"step": "CH3CH2OH* → CH3CH2OH(g)", "rev-vdW-DF2": [0.75, 0.75, 8.9, 10.1, 11.0], "r²SCAN+rVV10": [0.95, 0.95, 6.8, 8.4, 9.5], "optB88-vdW": [0.81, 0.81, 8.3, 9.6, 10.5], "RPBE": [-0.05, 0.0, 13.0, 13.1, 13.1], "log10_prefactor": 16.8}, {"step": "CH3CH2OH* → CH3CHOH* + H*", "values": "as above"}, {"step": "CH3CH2OH* → CH3CH2O* + H*", "rev-vdW-DF2": [-0.24, 0.8, 6.5, 7.6, 8.4], "r²SCAN+rVV10": [-0.34, 0.84, 6.0, 7.2, 8.0], "optB88-vdW": [-0.19, 0.85, 6.0, 7.2, 8.0], "RPBE": [-0.02, 0.95, 4.9, 6.2, 7.2], "bonds_at_the_saddle": "O–H 1.54 Å", "log10_prefactor": 14.6}], "(EtCp)*": [{"step": "(EtCp)* → cyclo[C(CHCH3)CHCHCHCH]* + H*", "rev-vdW-DF2": [-0.46, 0.34, 10.3, 10.8, 11.2], "r²SCAN+rVV10": [-0.56, 0.31, 10.7, 11.1, 11.4], "optB88-vdW": [-0.39, 0.43, 9.4, 10.1, 10.5], "RPBE": [-0.27, 0.48, 8.9, 9.7, 10.2], "bonds_at_the_saddle": "C–H 1.42 Å", "log10_prefactor": 13.8}], "chd*": [{"step": "chd* → cyclo[CH2CHCHCHCHCH]* + H*", "rev-vdW-DF2": [-0.62, 0.29, 10.2, 10.7, 11.1], "r²SCAN+rVV10": [-0.73, 0.28, 10.3, 10.8, 11.1], "optB88-vdW": [-0.52, 0.32, 9.9, 10.4, 10.8], "RPBE": [-0.45, 0.31, 10.0, 10.5, 10.9], "bonds_at_the_saddle": "C–H 1.14 Å", "log10_prefactor": 13.3}, {"step": "chd* → chd(g)", "rev-vdW-DF2": [2.4, 2.4, -7.2, -2.7, 0.4], "r²SCAN+rVV10": [2.81, 2.81, -11.5, -6.3, -2.7], "optB88-vdW": [2.3, 2.3, -6.1, -1.9, 1.1], "RPBE": [0.7, 0.7, 11.0, 12.2, 13.1], "log10_prefactor": 18.4}]}, "the_precursor_alone": {"about": "One dose and purge of the precursor on the clean face at 400 °C, in rev-vdW-DF2's simulation.", "gases_given_off_less_taken_up_per_nm2": {"H2(g)": 8.4, "Rh(EtCp)(chd)(g)": -1.6, "C6H6(g)": 0.23, "chd(g)": 0.022}, "left_on_each_nm2": {"CCHCHC(C)CHC*": 2.4, "CCHCHC*": 0.47}, "one_of_its_routes": "Rh(EtCp)(chd)(g) → Rh(s) + C6H6(g) + CCHCHC(C)CHC* + 4 H2(g)", "steps": [{"step": "Rh(EtCp)(chd)(g) → Rh(EtCp)(chd)*", "values": "as above"}, {"step": "Rh(EtCp)(chd)* → Rh(cyclo[C(CHCH3)CHCHCHCH])(chd)* + H*", "values": "as above"}, {"step": "Rh(cyclo[C(CHCH3)CHCHCHCH])(chd)* → Rh(chd)* + cyclo[C(CHCH3)CHCHCHCH]*", "values": "as above"}, {"step": "Rh(chd)* → Rh(cyclo[CH2CHCHCHCHCH])* + H*", "values": "as above"}, {"step": "Rh(cyclo[CH2CHCHCHCHCH])* → Rh* + cyclo[CH2CHCHCHCHCH]*", "values": "as above"}, {"step": "cyclo[C(CHCH3)CHCHCHCH]* → cyclo[C(CHCH2)CHCHCHCH]* + H*", "values": "as above"}, {"step": "cyclo[C(CHCH2)CHCHCHCH]* → cyclo[C(CHCH)CHCHCHCH]* + H*", "values": "as above"}, {"step": "cyclo[C(CHCH)CHCHCHCH]* → cyclo[C(CHC)CHCHCHCH]* + H*", "values": "as above"}, {"step": "cyclo[C(CHC)CHCHCHCH]* → CHCHCHC(CH)CHC*", "rev-vdW-DF2": [0.55, 1.17, 0.9, 3.0, 4.5], "r²SCAN+rVV10": [0.51, 1.19, 0.7, 2.8, 4.3], "optB88-vdW": [0.66, 1.26, -0.1, 2.2, 3.8], "RPBE": [0.67, 1.26, -0.1, 2.2, 3.8], "bonds_at_the_saddle": "C–C 1.99 Å", "log10_prefactor": 13.3}, {"step": "CHCHCHC(CH)CHC* → CCHCHC(CH)CHC* + H*", "rev-vdW-DF2": [-0.14, 0.44, 9.7, 10.4, 10.8], "r²SCAN+rVV10": [-0.21, 0.41, 10.0, 10.6, 11.0], "optB88-vdW": [-0.07, 0.51, 9.0, 9.8, 10.3], "RPBE": [-0.1, 0.49, 9.2, 9.9, 10.5], "bonds_at_the_saddle": "C–H 1.59 Å", "log10_prefactor": 14.2}, {"step": "cyclo[CH2CHCHCHCHCH]* → C6H6* + H*", "values": "as above"}, {"step": "CCHCHC(CH)CHC* → CCHCHC(C)CHC* + H*", "rev-vdW-DF2": [-0.15, 0.42, 10.3, 10.9, 11.3], "r²SCAN+rVV10": [-0.17, 0.44, 10.0, 10.7, 11.1], "optB88-vdW": [-0.15, 0.42, 10.2, 10.8, 11.3], "RPBE": [-0.29, 0.3, 11.5, 11.9, 12.2], "bonds_at_the_saddle": "C–H 1.59 Å", "log10_prefactor": 14.6}, {"step": "C6H6* → C6H6(g)", "rev-vdW-DF2": [2.39, 2.39, -7.8, -3.4, -0.4], "r²SCAN+rVV10": [2.81, 2.81, -12.3, -7.1, -3.5], "optB88-vdW": [2.21, 2.21, -5.9, -1.8, 1.0], "RPBE": [11.1, 12.2, 13.0], "log10_prefactor": 17.6}, {"step": "2 H* → H2*, with no saddle by assumption", "times": "4", "note": "Many starts of H2* fell apart as they relaxed on the learned potential PET-MAD, so the simulation lets it split and rejoin with no saddle, beside any path that has one. DFT didn't test that.", "reaction_energy_eV": {"rev-vdW-DF2": 0.57, "r²SCAN+rVV10": 0.62, "optB88-vdW": 0.53, "RPBE": 0.53}}, {"step": "H2* → H2(g)", "times": "4", "rev-vdW-DF2": [0.47, 0.47, 9.4, 10.2, 10.7], "r²SCAN+rVV10": [0.65, 0.65, 7.4, 8.6, 9.3], "optB88-vdW": [0.39, 0.39, 10.3, 10.9, 11.3], "RPBE": [0.22, 0.22, 12.0, 12.3, 12.6], "log10_prefactor": 14.3}, {"step": "Rh* → Rh(s)", "values": "as above"}]}, "by_thermodynamics": {"about": "Each reactant's most favourable overall reaction by itself or with the film, whatever its rate, among the calculated solids and this network's gases, by rev-vdW-DF2's free energy at 300 °C.", "Rh(EtCp)(chd)": {"reaction": "Rh(EtCp)(chd)(g) → Rh(s) + 35/4 C(s) + 17/4 CH4(g)", "electronic energy, and free energy at 200, 300 and 400 °C with each gas at 1 bar, in eV": {"rev-vdW-DF2": [-5.1, -7.24, -7.64, -8.02], "r²SCAN+rVV10": [-5.25, -7.4, -7.79, -8.17], "optB88-vdW": [-5.29, -7.44, -7.83, -8.21], "RPBE": [-4.25, -6.39, -6.79, -7.17]}, "agreement": "The functionals agree on the sign at 300 °C, where they differ by up to 1.04 eV, or 14% of its mean size."}, "CH3CH2OH": {"reaction": "CH3CH2OH(g) → 1/2 CO2(g) + 3/2 CH4(g)", "electronic energy, and free energy at 200, 300 and 400 °C with each gas at 1 bar, in eV": {"rev-vdW-DF2": [-0.68, -1.36, -1.48, -1.6], "r²SCAN+rVV10": [-0.68, -1.36, -1.48, -1.6], "optB88-vdW": [-0.71, -1.4, -1.52, -1.63], "RPBE": [-0.92, -1.61, -1.72, -1.84]}, "agreement": "The functionals agree on the sign at 300 °C, where they differ by up to 0.24 eV, or 15% of its mean size."}}, "decomposition_in_the_gas": {"method": "Single points in Gaussian bases in our DFT code, on PBE0-D3(BJ) structures, for the single steps that a search with the learned potential OrbMol-v2 found likeliest. Saddles have transition-state theory's rates, and bonds that break without one a ceiling, from rejoining at every collision. The rates are for 10 Pa of the vapour in 100 Pa of N2, and are forward ones alone, so less is lost where the products rejoin. Surfaces, chains and routes of several steps aren't counted, and can be far faster. Against 5 measured rates of silanes' and aluminium alkyls' eliminations at high pressure, the rates were off by a mean factor of 18.1 in ωB97M-V, 19.8 in PBE0-D3(BJ) and 86.0 in r²SCAN-D4. As free-energy barriers, in ωB97M-V, 8 differences between them of over 0.2 eV (0.68 on average) were 29% off, and 100% had the right sign. So ωB97M-V missed our pass mark (tenfold, with differences under 50% off and 85% right in sign). No transition metal's rate was checked, nor the slowing at low pressure. These rates aren't in the simulation.", "Rh(EtCp)(chd)": {"fastest_at_400_°C": "Rh(EtCp)(chd) → Rh(EtCp) + chd", "doubts": ["A cyclic diene can pass its hydrogens to the metal and on to another ligand, or lose them as H2, in several steps, which the total lacks.", "Some of these results are doubtful; see the notes after them."], "log10 of a ceiling on the calculated channels' forward rate per second at 200, 300 and 400 °C": {"ωB97M-V": [-13.1, -7.1, -2.9], "PBE0-D3(BJ)": [-15.3, -8.9, -4.4], "r²SCAN-D4": [-17.5, -10.7, -6.0], "ωB97M(2)": [-20.3, -13.0, -7.9], "CCSD(T)": [-18.8, -11.8, -6.9]}, "notes_on_the_results": {"doubts": ["The fastest channel, Rh(EtCp)(chd) → Rh(EtCp) + chd, needs a change of spin, so its real rate may be lower by many powers of ten.", "ωB97M-V's energy of Rh(EtCp)(chd) → Rh(EtCp) + chd is 52 kJ/mol below CCSD(T)'s 373 (both electronic), so the main value is unsure."]}}, "CH3CH2OH": {"fastest_at_400_°C": "CH3CH2OH → C2H4 + H2O", "log10 of the calculated channels' forward rate per second at 200, 300 and 400 °C": {"ωB97M-V": [-16.4, -11.2, -7.5], "PBE0-D3(BJ)": [-16.1, -10.9, -7.2], "r²SCAN-D4": [-14.7, -9.7, -6.2], "ωB97M(2)": [-16.9, -11.6, -7.8], "CCSD(T)": [-17.1, -11.8, -7.9]}}}}, "simulated_growth": {"about": "Simulated every 25 °C. Growth is the metal's atoms a nm² in the last cycle, and counts from 0.15. It's unlimited, as in chemical vapour deposition, if it's over 30 or if a dose of the precursor by itself still deposits over a quarter as much after 200 to 1,900 s of it, on the shared steps, which lack any traps or routes that this cycle's add. That deposit may then still be changing, by tenfold or more. What one reactant deposits otherwise is named at about that share, and etching is a net loss of the metal. Such rates assume an endless supply of gas. Self-limited growth needn't be saturated, since the cycle may clear the residues that stop a reactant by itself. A window is where growth is self-limited, the metal's share of the deposit is within 9 at.% of the film's, the precursor doesn't go on depositing with its residues, and no foreign solid is named. One is named only if it's favoured at the end of every dose (in unlimited growth, of the precursor's), among the elements and the incomplete set of compounds, nearly all binary, that were calculated. The face also has to hold over one atom a nm² of each of its foreign elements, even if only in whole ligands, so a solid may be favoured within a window too. Of several, the one that gains most for each of its atoms is named, though another may be more stable. All four functionals put every checked deposition from a halide, a carbonyl or RuO4 too far uphill, by about half of its enthalpy's mean size, so a lack of growth, or etching, may be false even where they agree.", "doubt": "The precursor's carbon has no sink in the model's main runs, so any that stays shuts the face, and limits the growth by assumption. A lack of deposition by the precursor alone, or a window's upper end, is therefore no sign that it's stable. In the other limit, if its carbon can also become graphite with no barrier, which may be too easy, the precursor alone first goes on depositing at 325 °C in rev-vdW-DF2. Only bare C atoms and chains become graphite, so any other fragments can jam the face, and delay that by over 100 K.", "rev-vdW-DF2": {"outcomes": {"50 to 650 °C": "no growth of Rh, with solid C favoured"}, "°C": [100, 150, 200, 250, 300, 350, 400], "Rh in a cycle": [0, 0, 0, 0, 0, 0, 0], "Rh from the precursor alone, with no sink for its carbon": [0, 0, 0, 0, 0, 0, 0], "Rh from the precursor alone, if its residues can form solids, and its carbon graphite, with no barrier": [0, 0, 0, 0.007, 0, 3.3, 6.0], "C left in broken ligands by its first dose": [18, 18, 19, 19, 19, 19, 19], "at_400_°C_where_the_cycles_give_no_growth": {"left_on_each_nm2": {"CCHCHC(C)CHC*": 2.6, "CCHCHC*": 0.31}, "most_limiting_step": "The face is still slowly filling with C, of which the doses remove less than they bring."}}, "r²SCAN+rVV10": {"outcomes": {"50 to 650 °C": "no growth of Rh, with solid C favoured"}, "°C": [100, 150, 200, 250, 300, 350, 400], "Rh in a cycle": [0, 0, 0, 0, 0, 0, 0], "Rh from the precursor alone, with no sink for its carbon": [0, 0, 0, 0, 0, 0, 0], "Rh from the precursor alone, if its residues can form solids, and its carbon graphite, with no barrier": [0, 0, 0, 0, 0.017, 3.3, 3.7], "C left in broken ligands by its first dose": [19, 20, 20, 20, 20, 20, 20], "at_400_°C_where_the_cycles_give_no_growth": {"left_on_each_nm2": {"CCHCHC(C)CHC*": 2.2, "CCHCHC*": 1.1}, "most_limiting_step": "The face is still slowly filling with C, of which the doses remove less than they bring."}}, "optB88-vdW": {"outcomes": {"50 to 600 °C": "no growth of Rh, with solid C favoured", "625 to 650 °C": "unlimited growth, with solid C favoured"}, "°C": [100, 150, 200, 250, 300, 350, 400], "Rh in a cycle": [0, 0, 0, 0, 0, 0, 0], "Rh from the precursor alone, with no sink for its carbon": [0, 0, 0, 0, 0, 0, 0], "Rh from the precursor alone, if its residues can form solids, and its carbon graphite, with no barrier": [0, 0, 0, 0, 0, 3.4, 5.8], "C left in broken ligands by its first dose": [18, 18, 18, 18, 18, 18, 18], "at_400_°C_where_the_cycles_give_no_growth": {"left_on_each_nm2": {"CCHCHC(C)CHC*": 2.7, "CCHCHC*": 0.093}, "most_limiting_step": "Rh(EtCp)(chd)* → Rh(chd)* + (EtCp)*, in the dose and purge of Rh(EtCp)(chd). Its barrier on the bare face is 0.36 eV. Made ten times faster both ways, it raises the growth a few cycles later from 0.00047 to 0.0038, the most of 31 tried that pile up no residue. Over the last 20 of 200 more cycles the mean growth is 0.0006 with that haste, and 0.00025 without."}}, "RPBE": {"outcomes": {"50 to 375 °C": "no growth of Rh", "400 to 650 °C": "no growth of Rh, with solid C favoured"}, "°C": [100, 150, 200, 250, 300, 350, 400], "Rh in a cycle": [0, 0, 0, 0, 0, 0, 0], "Rh from the precursor alone, with no sink for its carbon": [0, 0, 0, 0, 0, 0, 0], "Rh from the precursor alone, if its residues can form solids, and its carbon graphite, with no barrier": [0, 0, 0, 0, 0, 0, 0], "C left in broken ligands by its first dose": [0, 0, 0, 0, 0, 0, 0], "at_400_°C_where_the_cycles_give_no_growth": {"left_on_each_nm2": {"C*": 1.1}, "most_limiting_step": "The face is still slowly filling with C, of which the doses remove less than they bring."}}, "rev-vdW-DF2, if every adsorbate crowds every other": {"50 to 650 °C": "no growth of Rh, with solid C favoured"}}, "one_simulated_cycle": {"about": "Cycle 100 of rev-vdW-DF2's simulation at 400 °C, on each nm². Only the largest amounts are given.", "doses": [{"dose": "Rh(EtCp)(chd)", "gases_given_off_less_taken_up": {}, "left_after_its_purge": {"CCHCHC(C)CHC*": 2.6, "CCHCHC*": 0.29}}, {"dose": "CH3CH2OH", "gases_given_off_less_taken_up": {"H2(g)": 0.029, "CH3CH2OH(g)": -0.021, "CH3CHO(g)": 0.0098, "CH2CO(g)": 0.0097}, "left_after_its_purge": {"CCHCHC(C)CHC*": 2.6, "CCHCHC*": 0.31}}]}, "simulated_window_up_to_400_°C": {"rev-vdW-DF2": "none", "r²SCAN+rVV10": "none", "optB88-vdW": "none", "RPBE": "none", "agreement": "No functional has one.", "rev-vdW-DF2, if every adsorbate crowds every other": "none"}}